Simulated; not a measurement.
{"formula": "BaFe(SeO4)2", "space_group": "P-1", "property": "orbital make-up of the electronic states", "method": {"name": "r²SCAN+U (U = 2.5 eV on Fe), with Löwdin's projections of the states", "program": "our DFT code", "known_error": "In our tests on eleven compounds of Cr to Ni, VASP's U, which acts on other orbitals than our DFT code's, gave the d states 1 to 9 points more of the valence edge, in one made the lowest empty state another band's, and moved the d states' centre up by up to 0.4 eV and the anion's p down by up to 0.6 in the five where those were compared, while another choice of orbitals often changes a share by 10 to 60% of itself."}, "notes": ["Our DFT code projects the states on free atoms' orbitals, made orthogonal by Löwdin's method, and our own script averages over energy, so counts and shares are approximate.", "A shell's centre is the mean energy of the middle 80% of its filled states, over all its element's atoms, and its marks are the means around their 10% and 90% points. Its count includes its share of the bonds, so a formally empty shell has one too.", "What a shell has below the lowest energy that is counted, as in the 2s bands of N, O and F, is left out, so its count can be short.", "Energies are from the valence-band top, and states are counted down to −12 eV, or −17 for Ba 5p. A shell may have gaps between its marks, so its centre is a mean and needn't be a level. Weight in a distant band can pull a mark far out, and the centre too.", "The U lowers the filled states of the shell that it acts on and raises the empty ones, so these figures depend on its size.", "The shares of the highest filled and the lowest empty state are means over any states that are degenerate with them. Those within 0.3 eV can differ, since a flatter band nearby can outweigh that state.", "The empty d shell of Ba is projected on for the shares, and not for the counts.", "The d shell of Ba is wide enough to take in part of the neighbours' states, so its weight in the filled states can be too high.", "These states are calculated without spin–orbit coupling, which would split Ba 5p and Se 4p.", "The remaining notes are on the crystal's structure and ground state.", "The crystal's structure is within 0.1 Å of space group R-3.", "In our tests on oxides, the gap in r²SCAN with a U missed measured ones by 0.5 eV on average, and was about as often too wide as too narrow.", "r²SCAN+U can choose the wrong magnetic order, or give one to a crystal that really has none.", "With a U, an order of the d orbitals can distort a crystal far more than it really does."], "caution": "Some of these results are doubtful; see the notes after them.", "values": {"filled_shells": {"Ba 5p": {"electrons_per_atom": 6.0, "centre_eV": -12.34, "lower_mark_eV": -12.4, "upper_mark_eV": -11.7}, "Fe 3d": {"electrons_per_atom": 6.1, "centre_eV": -3.32, "lower_mark_eV": -5.9, "upper_mark_eV": -0.3}, "Se 4p": {"electrons_per_atom": 1.4, "centre_eV": -7.35, "lower_mark_eV": -8.0, "upper_mark_eV": -5.3}, "O 2p": {"electrons_per_atom": 4.9, "centre_eV": -4.23, "lower_mark_eV": -7.8, "upper_mark_eV": -2.5}}, "shares_within_0.3_eV_of_the_valence_band_top_percent": {"Fe 3d": 91, "O 2p": 7, "the rest": 2}, "shares_within_0.3_eV_of_the_conduction_band_bottom_percent": {"O 2p": 32, "Se 4p": 1, "Ba 5d": 1, "the rest": 66}, "shares_of_the_highest_filled_state_percent": {"Fe 3d": 90, "O 2p": 8, "the rest": 1}, "shares_of_the_lowest_empty_state_percent": {"O 2p": 29, "Ba 5d": 1, "Se 4p": 1, "the rest": 69}, "other_spins_edge_below_the_valence_band_top_eV": 1.36, "other_spins_edge_above_the_conduction_band_bottom_eV": 0.14, "top_and_bottom_have_opposite_spins": true}, "structure": {"cell": {"a": 5.038, "b": 5.061, "c": 8.101, "alpha": 108.05, "beta": 90.21, "gamma": 119.64}, "sites": [["Ba", "1a", 0, 0, 0], ["Fe", "1f", 0.5, 0, 0.5], ["Se", "2i", 0.2426, 0.4868, 0.729], ["O", "2i", 0.0949, 0.8609, 0.3303], ["O", "2i", 0.2263, 0.7608, 0.6674], ["O", "2i", 0.3161, 0.6322, 0.9476], ["O", "2i", 0.4676, 0.5615, 0.3317]], "relaxed_in": "r²SCAN+U (U = 2.5 eV on Fe)", "starting_structure": "a calculated one from the Alexandria database"}, "ground_state": {"method": "r²SCAN+U", "program": "our DFT code", "energy_above_hull_meV_per_atom": 66, "magnetic_order": "ferromagnetic", "kind_of_order_is_decided_in_this_method": false}, "notes_on_the_results": {"notes": ["The highest energy at which Ba 5p holds most of the states is −12.28 eV, and the next band begins 0.40 eV above that.", "The rest of the states lies in shells that aren't named, such as most elements' outer s, or in no orbital, as between the atoms. At the conduction-band bottom it is so large that the named shells are a poor description. Most metals' empty p shells aren't projected on, so their neighbours' counts and shares take in part of that weight.", "The remaining notes are on the crystal's structure and ground state.", "The crystal's relaxation began in space group R-3 with 12 atoms in the primitive cell, and didn't keep that symmetry.", "The magnetic order is undecided, since the lowest states are too close to rank with confidence.", "The gap depends on the order: in r²SCAN+U and on the same k-points, another state, with opposed spins and no net moment, has a gap that is 0.07 eV wider.", "The electrons with a U may settle in several states, and this is the lowest that a search found in this cell."]}, "run_times": {"this_property": ["Our DFT code, r²SCAN+U single point with density of states, 2 runs (12 atoms, 144 k-points, 1,456-point k-mesh for the density of states, spin-polarised): 70 to 95 s each on 16 vCPUs (AMD EPYC).", "Of these, the runs added for the analysis of the shells (methods run: r²SCAN+U) used 19 vCPU-minutes.", "Of these, the runs added for the analysis of the band edges (methods run: r²SCAN+U) used 25 vCPU-minutes.", "A calculation may also rest on runs that weren't added for it."]}}